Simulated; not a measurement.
{"formula": "La2Pd8B", "space_group": "Amm2", "property": "plasma frequency and Fermi velocity", "method": {"name": "r²SCAN", "program": "The DFT code and BoltzTraP2 26.3.1", "known_error": "In our tests on 28 metals, its plasma frequencies missed the measured ones by 13% in the median and were mostly too high, most of all in the magnets Fe and FeSn, at 1.7 and 2.6 times the measured."}, "notes": ["BoltzTraP2 interpolated the bands from 1260 irreducible k-points. The sums over the Fermi surface are at 300 K, without spin–orbit coupling. The plasma frequency is Drude's, unscreened. All electrons are taken to have one mean free path λ, which isn't calculated. Correlations that make electrons heavier are left out."], "values": {"plasma_frequency_eV": 3.24, "rms_fermi_velocity_1e5_m_per_s": 4.36, "resistivity_times_mean_free_path_1e-16_ohm_m2": 23.0, "lowest_plasma_frequency_eV": 2.59, "highest_plasma_frequency_eV": 3.76, "resistivity_times_mean_free_path_along_best_axis_1e-16_ohm_m2": 18.0, "resistivity_times_mean_free_path_along_worst_axis_1e-16_ohm_m2": 32.8}, "structure": {"cell": {"a": 4.349, "b": 16.891, "c": 5.316}, "sites": [["La", "4d", 0, 0.1223, 0], ["Pd", "2a", 0, 0, 0.4682], ["Pd", "2b", 0.5, 0, 0.883], ["Pd", "4d", 0, 0.197, 0.5001], ["Pd", "4e", 0.5, 0.1024, 0.4815], ["Pd", "4e", 0.5, 0.2467, 0.2371], ["B", "2b", 0.5, 0, 0.2779]], "relaxed_in": "r²SCAN", "starting_structure": "a calculated one, made by putting other elements into a structure from the Materials Project or the Crystallography Open Database and relaxing it with the learned potential PET-OMat"}, "ground_state": {"method": "r²SCAN", "program": "dft", "energy_above_hull_meV_per_atom": 22, "magnetic_order": "none"}, "notes_on_the_results": {"notes": ["The plasma frequency is 3.76 eV along a, 3.24 along c and 2.59 along b, with a root mean square of 3.24. On their own k-mesh, these sums have 0.37 states per eV and atom at the Fermi level.", "The resistivity times λ is 18.0 × 10⁻¹⁶ Ω m² along a, 22.6 along c and 32.8 along b, with a harmonic mean of 23.0."]}, "run_times": {"this_property": ["r²SCAN single point with band energies, 8 runs (11 atoms, 240 k-points): from 14 s (bands at 79 k-points) to 64 s (bands at 320 k-points) on 16 vCPUs (AMD EPYC), summing to 4.9 min.", "BoltzTraP2, band interpolation and Boltzmann transport, 4 runs (11 atoms, 6 bands): from 4 s (79 irreducible k-points) to 11 s (1,260 irreducible k-points) on 4 vCPUs (AMD EPYC), summing to 24 s.", "Together these used 80 vCPU-minutes."]}}